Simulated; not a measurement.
{"formula": "Rh7Ir2", "space_group": "P-31m", "property": "optical response and colour of a metal", "method": {"name": "r²SCAN", "program": "dft", "known_error": "In our tests on 21 metals, its reflectance near 633 nm missed the measured one by 4 percentage points in the median, but by 19 to 28 in copper, TiN and AuAl₂, and in an earlier test by 38 in VN."}, "notes": ["The spectrum is that of independent particles, without local fields or spin–orbit coupling. The free electrons' damping isn't calculated, but taken as 0.1 eV. The transitions between bands are smeared by 0.1 eV, and their lifetimes, which would smooth peaks and dips, are left out.", "A reflectance is a flat surface's at normal incidence, and the colour is that of its mirror reflection in daylight. They and ε are means over polarisations. The film is free-standing and has that mean ε, and the sunlight is AM1.5G. The sphere is far smaller than the wavelength, and a value for a range is a mean over photon energy.", "The lowest plasmon is taken as the first energy at which ε₁ rises through zero with an ε₂ under 2, or under 5 if that zero is sharp. The strongest peak of energy loss can lie far higher. Over 8 eV ε₁ often grazes zero, so the plasmon can be many eV wide, and another zero could have counted. Its energy hasn't been tested against measurement."], "structure": {"cell": {"a": 4.665, "c": 6.6}, "sites": [["Rh", "1a", 0, 0, 0], ["Rh", "6k", 0.3353, 0, 0.3327], ["Ir", "2c", "1/3", "2/3", 0]], "relaxed_in": "r²SCAN", "starting_structure": "a calculated one from the Alexandria database"}, "values": {"unscreened_plasma_energy_of_free_electrons_eV": 8.11, "least_unscreened_plasma_energy_over_polarisations_eV": 8.01, "polarisation_of_plasmon_and_onset": "none, as they are those of the mean ε", "lowest_plasmon_eV": 9.01, "interband_onset_eV": null, "reflectance_percent": {"450 nm": 77, "550 nm": 82, "633 nm": 81, "650 nm": 81}, "permittivity_at_633_nm": {"ε1": -37, "ε2": 37}, "interband_ε2": {"0.5 eV": 142, "0.75 eV": 77, "1 eV": 57, "1.25 eV": 51, "1.5 eV": 48, "2 eV": 35, "3 eV": 16, "5 eV": 4.0}, "plasmonic_quality_−ε1/ε2_at_633_nm": 1.0, "colour_CIELAB": {"L*": 92, "a*": -1, "b*": 3, "C*": 3}, "sunlight_absorbed_by_an_opaque_piece_percent": 17, "daylight_through_a_10_nm_film_percent": 9, "width_of_hyperbolic_range_eV": 0.0, "absorption_of_a_small_sphere_in_water_um2_per_um3": {"400 to 700 nm": 6.3, "700 to 1350 nm": 1.5}, "mean_interband_ε2_from_800_to_2500_nm": 67}, "ground_state": {"method": "r²SCAN", "program": "dft", "energy_above_hull_meV_per_atom": 3, "magnetic_order": "none"}, "notes_on_the_results": {"notes": ["The free electrons' plasma energy is 8.11 eV (8.2 across c and 8.0 along c). With the transitions between bands, the lowest plasmon lies at 9.01 eV, where the mean ε₁ rises through zero and ε₂, with the free electrons' part, is 1.7.", "The mean ε₂ of the transitions between bands is already over 1 at 0.3 eV, the lowest energy that is looked at, so no onset is given. A clear window, in which it stays under 1 just above the plasmon, is looked for only where the plasmon lies under 5 eV.", "The absorption of a small sphere of it in water has no strong, clear peak between 0.5 and 5 eV, but rises to 75 μm² per μm³ by 5 eV. The sphere's plasmon needs ε₁ near −3.5 and a small ε₂."]}, "run_times": {"this_property": ["r²SCAN single point with independent-particle optics (9 atoms, 700 k-points, 168 bands, k·p interpolation between the k-points): 3.7 min on 4 vCPUs (AMD EPYC)."]}}